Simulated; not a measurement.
{"formula": "In2GeS4", "space_group": "Pnma", "property": "surface energy and band edges", "of": {"face": "(3 0 1)", "termination": "2 S, with 2 S at 0.21 Å and In at 0.32 Å beneath it as cut"}, "method": {"name": "r²SCAN on a slab, with HSE06 for the band edges that are marked so", "program": "dft", "known_error": "In our tests on ten faces, ionisation energies were on average 0.4 eV off in HSE06 and 0.8 in r²SCAN, and up to 1.1 and 1.7 too low (MgO), and seven faces' affinities 0.3 and 0.4 eV off on average, and up to 0.9 and 1.2; the surface energy is untested."}, "notes": ["The band edges are the crystal's own, and leave out the face's states in the gap.", "The cut breaks 3.8 In–S (2.53 to 2.73 Å) and 1.3 Ge–S (2.47 Å) bonds per nm², for the two new faces together.", "The slab is bare and stoichiometric. A learned potential (PET-OMat) chose its cut and starting positions, from which r²SCAN relaxed it, with its middle held. A reconstruction may have been missed."], "caution": "Some of these results are doubtful; see the notes after them.", "values": {"surface_energy_J_per_m2": 0.25, "ionisation_energy_eV": 5.96, "electron_affinity_eV": 5.06, "ionisation_energy_hse06_eV": 6.22, "electron_affinity_hse06_eV": 4.93, "gap_at_face_eV": 0.78, "filled_surface_states_above_valence_top_eV": 0.12, "tensile_surface_stress_averaged_over_directions_N_per_m": 0.6, "outer_atoms_move_out_from_slab_middle_A": {"S": {"least": -0.05, "greatest": 0.1}}}, "structure": {"cell": {"a": 12.707, "b": 3.891, "c": 12.839}, "sites": [["In", "4c", 0.0711, 0.25, 0.0955], ["In", "4c", 0.1247, 0.25, 0.6371], ["Ge", "4c", 0.3189, 0.25, 0.8662], ["S", "4c", 0.0889, 0.25, 0.4478], ["S", "4c", 0.265, 0.25, 0.1877], ["S", "4c", 0.3803, 0.25, 0.4741], ["S", "4c", 0.4673, 0.25, 0.7421]], "relaxed_in": "r²SCAN", "starting_structure": "a guess, made by putting other elements into another crystal's structure, and relaxing or resizing it with learned potentials", "slab": {"atoms": 140, "thickness_A": 20.1, "surface_cell": {"a": 3.89, "b": 40.56, "gamma": 90.0}}}, "ground_state": {"method": "r²SCAN", "program": "dft", "energy_above_hull_meV_per_atom": 43, "magnetic_order": "none"}, "notes_on_the_results": {"notes": ["Relaxing forms new In–S bonds of 2.60 Å in place of severed ones.", "It moves In atoms by up to 1.3 Å, so the values are of a face that has rearranged, and may no longer end as it was cut.", "The remaining notes are on the crystal's structure and ground state.", "At its size, the gap in r²SCAN is typically 20 to 40% too narrow, by our tests, and can be under half the real one."]}, "run_times": {"this_property": ["The learned potential PET-OMat, first guess at the structure, which DFT may not use (28 atoms): 8 s on 4 vCPUs (Intel Xeon).", "The learned potential PET-OMat, screening and relaxations of candidate slabs, 3 runs (at most 128 atoms): from 72 s (1 face) to 13 min (15 faces) on 16 vCPUs (AMD EPYC), summing to 16 min.", "r²SCAN relaxation in a fixed cell, 6 runs (cell with vacuum): from 25 s (28 atoms, 12 k-points, 5 steps) to 2.8 min (140 atoms, 6 k-points, 8 steps) on 16 vCPUs (AMD EPYC), summing to 7.1 min.", "r²SCAN single point, 10 runs: from 13 s (28 atoms, 72 k-points) to 2.1 min (140 atoms, 8 k-points, cell with vacuum) on 16 vCPUs (AMD EPYC), summing to 5.8 min.", "r²SCAN single point, 2 runs (28 atoms, 10 k-points, cell with vacuum): 17 to 39 s each on 4 vCPUs (AMD EPYC).", "r²SCAN single point with band energies, 3 runs (cell with vacuum): from 79 s (56 atoms, 24 k-points, bands at 21 k-points) to 4.1 min (140 atoms, 8 k-points, bands at 15 k-points) on 16 vCPUs (AMD EPYC), summing to 7.0 min.", "r²SCAN single point with band energies (28 atoms, 32 k-points, bands at 1 k-point): 25 s on 4 vCPUs (AMD EPYC).", "HSE06 single point (28 atoms, 24 k-points): 28 s on 32 vCPUs (AMD EPYC).", "HSE06 single point, 3 runs (cell with vacuum): from 89 s (28 atoms, 10 k-points) to 5.5 min (84 atoms, 5 k-points) on 16 vCPUs (AMD EPYC), summing to 8.6 min.", "Together these used 12 vCPU-hours.", "These runs were for 3 cuts of its faces together."]}}